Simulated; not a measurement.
{"formula": "LiTlHPO3", "space_group": "C2", "property": "point defect", "of": {"defect": "N on O's site", "site": ["O", "4c", 0.1494, 0.5633, 0.5871]}, "method": {"name": "HSE06 supercell at one k-point, with the atoms held where r²SCAN+rVV10 left them after a search in PBEsol, and corrected for its size", "program": "VASP 6.6.1, with our DFT code for the band gap and the permittivities, and pydefect 0.10.1 for the correction"}, "notes": ["Charges from +3 to −3 were calculated, in a supercell of 84 atoms whose images lie 10.6 Å apart. There, at one mean-value k-point, away from Γ, VASP relaxed 24 defect structures with PBEsol, and then, with r²SCAN+rVV10, the best at each charge that the defect held. A relaxation stops, often at its first step in the second functional, once it is predicted to gain under 4 meV more in the first or 8 meV in the second, and that gain is counted. One that runs out of steps may have up to 50 meV left. The size correction (after Kumagai and Oba) uses a static permittivity of 9.6 to 13.7 by axis. Of three sites it is on the one that is lowest at a charge of −1, by 0.01 and 0.08 eV in PBEsol. Its other charges were started only there, and on another site its levels may differ.", "Only the nearest neighbours are listed, so longer bonds may be left out.", "In such a compound of Tl, HSE06's gap may be too wide as well as too narrow, and the levels' depths err with it.", "The remaining notes are on the crystal's structure and ground state.", "The gap in r²SCAN+rVV10 is typically 20 to 30% too narrow, by our tests.", "With spin–orbit coupling a gap in r²SCAN+rVV10 is usually too narrow, so it needn't be nearer the real one than the gap without."], "caution": "Some of these results are doubtful; see the notes after them.", "structure": {"cell": {"a": 14.194, "b": 5.006, "c": 5.317, "beta": 90.73}, "sites": [["Li", "4c", 0.2483, 0, 0.1843], ["Tl", "4c", 0.0891, 0.0319, 0.7497], ["H", "4c", 0.0568, 0.6013, 0.2177], ["P", "4c", 0.1429, 0.4919, 0.3083], ["O", "4c", 0.1362, 0.1904, 0.268], ["O", "4c", 0.1494, 0.5633, 0.5871], ["O", "4c", 0.2202, 0.6218, 0.1512]], "relaxed_in": "r²SCAN+rVV10", "starting_structure": "a measured one from the Crystallography Open Database"}, "values": {"host_band_gap_eV": 5.14, "stable_charges": null, "transition_levels": [{"charges": "+3/+1", "above_valence_band_eV": null, "below_conduction_band_eV": null}, {"charges": "+1/0", "above_valence_band_eV": 1.43, "below_conduction_band_eV": 3.71}, {"charges": "0/-1", "above_valence_band_eV": 1.91, "below_conduction_band_eV": 3.23}, {"charges": "-1/-3", "above_valence_band_eV": null, "below_conduction_band_eV": null}]}, "ground_state": {"method": "r²SCAN+rVV10", "program": "our DFT code", "energy_above_hull_meV_per_atom": 1, "magnetic_order": "none"}, "notes_on_the_results": {"notes": ["VASP then ran HSE06 on seven of the defect's structures and on the perfect cell, with the atoms held. Those are the states that were stable in r²SCAN or might become so, and the hybrid hasn't tested any other charge. The valence-band top is the perfect cell's highest level, moved by r²SCAN's step from its k-point to the true top, and the gap of 5.1 eV is HSE06's by our DFT code. These values leave out spin–orbit coupling, which narrows the ground state's gap by 0.39 eV.", "The study in r²SCAN has these doubts. At a charge of +3, but for the move of the valence-band top to HSE06's, holes are bound hardly more deeply than in the perfect crystal, if at all, and may lie on the host. So that charge isn't counted. At a charge of −3, but for the move of the conduction-band bottom to HSE06's, electrons are bound hardly more deeply than in the perfect crystal, if at all, and may lie on the host. So that charge isn't counted. Whether a charge more positive than +1 is stable isn't known, since that turns on an energy that this method can't give. Whether a charge more negative than −1 is stable isn't known, since that turns on an energy that this method can't give. The hybrid ran only on its structures, so a level beside a charge of +3 and −3 isn't settled here either.", "As the Fermi level rises through the gap, the defect's charge seems to go from +3 to +1, then 0, then −1, then −3. (+3/+1) isn't settled, and came out 0.32 eV above the valence-band top and 4.82 eV below the conduction-band bottom. It takes more than one electron at once (negative U), and there the charge +2 lies 0.16 eV higher. (+1/0) lies 1.43 eV above the valence-band top and 3.71 eV below the conduction-band bottom. (0/−1) lies 1.91 eV above the valence-band top and 3.23 eV below the conduction-band bottom. (−1/−3) isn't settled, and came out 5.00 eV above the valence-band top and 0.14 eV below the conduction-band bottom. It takes more than one electron at once (negative U), and there the charge −2 lies 0.11 eV higher.", "Counting from the valence-band top, the study from r²SCAN+rVV10's energies, in the same gap, has (+3/+1) at 0.22 eV; (+1/0) at 1.25 eV; (0/−1) at 1.88 eV; (−1/−3) at 4.99 eV. Not all of that study's levels are settled.", "At a charge of −1, it has 1 P at 1.57 Å, where O had 1 P at 1.53 Å. At a charge of 0, with one unpaired electron and 63% of the atoms' spin on one N, it has 1 P at 1.62 Å, where O had 1 P at 1.53 Å. At a charge of −3, it has 1 P at 1.57 Å, where O had 1 P at 1.53 Å. At a charge of +1, it has 1 P at 1.64 Å, where O had 1 P at 1.53 Å, and lies 0.3 Å off the site, and one Tl atom has moved 0.7 Å off its site. At a charge of +3, it has 1 P at 1.64 Å, where O had 1 P at 1.53 Å, and 2 Tl atoms have moved 0.8 to 0.9 Å off their sites.", "That near the conduction-band bottom, and at so high a charge, (−1/−3) may not lie in the gap at all, given the error of the correction for the cell's size. Not every starting structure settled in the search for a distortion that traps a hole at a charge of −3, so a lower state at a charge of −2 may have been missed."], "on_the_method": {"known_error": "Only two deep acceptors' levels were checked, which were 0.06 and 0.13 eV deeper than measured."}}, "run_times": {"this_property": ["Our DFT code, r²SCAN single point, 2 runs (14 atoms): 11 s (60 k-points) and 19 s (192 k-points) on 4 vCPUs (AMD EPYC).", "Our DFT code, r²SCAN single point with band energies, 2 runs (14 atoms, 60 k-points): 8 s (bands at 68 k-points) and 11 s (bands at 110 k-points) on 16 vCPUs (AMD EPYC).", "Our DFT code, HSE06 single point with band energies (14 atoms, 36 k-points, bands at 7 k-points): 58 s on 16 vCPUs (Intel Xeon).", "Our DFT code, r²SCAN single point with band energies (14 atoms, 100 k-points, bands at 4 k-points): 15 s on 4 vCPUs (Intel Xeon).", "Our DFT code, r²SCAN DFPT Γ-point phonons, permittivity and Born charges with their ground state (14 atoms, 60 k-points, further k-points of its own for the field's response): 39 s on 16 vCPUs (Intel Xeon).", "pydefect, finite-size charge corrections, 33 runs: 1 to 3 s each on 4 vCPUs, summing to 78 s.", "Its runs, timed or not, include those on the perfect crystal, and the semilocal search for the defect's structures."]}}